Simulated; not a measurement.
{"formula": "Pd4Cu3Au", "space_group": "Pmma", "property": "orbital make-up of the electronic states", "method": {"name": "r²SCAN, with Löwdin's projections of the states", "program": "our DFT code", "known_error": "In our tests on 61 crystals, our DFT code and VASP agreed within 0.05 eV on a centre and 1 point on a share nine times in ten, but another choice of orbitals often changes a share by 10 to 60% of itself, and typically moves a centre by 0.1 eV, or by 0.3 for an early metal's d and 0.7 for a metal's p."}, "notes": ["Our DFT code projects the states on free atoms' orbitals, made orthogonal by Löwdin's method, and our own script averages over energy, so counts and shares are approximate.", "A shell's centre is the mean energy of the middle 80% of its filled states, over all its element's atoms, and its marks are the means around their 10% and 90% points. Its count includes its share of the bonds, so a formally empty shell has one too.", "Energies are from the Fermi level, and states are counted down to −12 eV. A shell may have gaps between its marks, so its centre is a mean and needn't be a level. Weight in a distant band can pull a mark far out, and the centre too.", "Densities of states are of both spins, and are converged to about 5%, except beside narrow peaks and in dips. Those at the Fermi level are averaged over about 0.1 eV, so beside a steep edge they take in its tail.", "The rest of the states lies in shells that aren't named, such as most elements' outer s, or in no orbital, as between the atoms. Most metals' empty p shells aren't projected on, so their neighbours' counts and shares take in part of that weight.", "These states are calculated without spin–orbit coupling, which would split Au 5d."], "values": {"filled_shells": {"Pd 4d": {"electrons_per_atom": 9.5, "centre_eV": -2.4, "lower_mark_eV": -4.7, "upper_mark_eV": -0.5}, "Cu 3d": {"electrons_per_atom": 9.8, "centre_eV": -2.0, "lower_mark_eV": -3.6, "upper_mark_eV": -0.8}, "Au 5d": {"electrons_per_atom": 9.7, "centre_eV": -4.36, "lower_mark_eV": -5.6, "upper_mark_eV": -1.3}}, "states_at_the_fermi_level_per_eV_per_atom": 0.52, "mean_states_per_eV_per_atom_in_ranges_from_the_fermi_level": {"−1.5 to 0 eV": 2.0, "−0.3 to 0 eV": 0.85, "0 to 0.3 eV": 0.36, "0 to 1.5 eV": 0.28}, "shares_at_the_fermi_level_percent": {"Pd 4d": 63, "Cu 3d": 12, "Au 5d": 5, "the rest": 20}, "states_at_the_fermi_level_per_eV_per_atom_of_its_element": {"Pd 4d": 0.65, "Cu 3d": 0.17, "Au 5d": 0.23}}, "structure": {"cell": {"a": 8.825, "b": 5.609, "c": 4.56}, "sites": [["Pd", "4g", 0, 0.2405, 0], ["Pd", "4k", 0.25, 0.2421, 0.3682], ["Cu", "2c", 0, 0, 0.5], ["Cu", "2e", 0.25, 0, 0.8627], ["Cu", "2f", 0.25, 0.5, 0.869], ["Au", "2d", 0, 0.5, 0.5]], "relaxed_in": "r²SCAN", "starting_structure": "a calculated one from the Alexandria database"}, "ground_state": {"method": "r²SCAN", "program": "our DFT code", "energy_above_hull_meV_per_atom": 36, "magnetic_order": "none"}, "notes_on_the_results": {"notes": ["Within 1.5 eV of the Fermi level the density of states, per eV and atom and averaged over about 0.1 eV, is highest (2.72) at −1.10 eV. Within 1.5 eV of the Fermi level it is lowest (0.25) at the upper end of that range."]}, "run_times": {"this_property": ["Our DFT code, r²SCAN single point with density of states (16 atoms, 224 k-points, 1,440-point k-mesh for the density of states): 44 s on 16 vCPUs (AMD EPYC)."]}}